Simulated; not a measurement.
{"formula": "RhPt12Zn3", "space_group": "P4/mmm", "property": "magnetic moments under pressure", "method": {"name": "r²SCAN, from cells of slightly less and more volume with the shape and atoms relaxed, at 0 K", "program": "dft", "known_error": "In our tests of r²SCAN on three strongly magnetic metals, the net moment's fall with pressure was within 12% of the measured one in two of them, but three times too small in YFe₂, and in 29 crystals whose d ln m/d ln V was 1 or more, another meta-GGA found no magnetic order in half, and typically differed by a factor of two in the rest."}, "notes": ["The values leave out spin–orbit coupling.", "The remaining notes are on the crystal's structure and ground state.", "The magnetic orders were compared without spin–orbit coupling, which is strong on Rh, and can change which is lowest.", "r²SCAN can give a metal moments that are too large, or that the real one lacks, and can choose the wrong order."], "caution": "The crystal's structure or ground state is in some doubt; see the notes after the results.", "structure": {"cell": {"a": 3.9, "c": 15.585}, "sites": [["Rh", "1a", 0, 0, 0], ["Pt", "1c", 0.5, 0.5, 0], ["Pt", "1d", 0.5, 0.5, 0.5], ["Pt", "2h", 0.5, 0.5, 0.2505], ["Pt", "4i", 0, 0.5, 0.126], ["Pt", "4i", 0, 0.5, 0.3754], ["Zn", "1b", 0, 0, 0.5], ["Zn", "2g", 0, 0, 0.2519]], "relaxed_in": "r²SCAN", "starting_structure": "a calculated one from the Alexandria database"}, "values": {"log_moment_slope_with_log_volume": 3.42, "hydrostatic_bulk_modulus_GPa": 243}, "ground_state": {"method": "r²SCAN", "program": "dft", "energy_above_hull_meV_per_atom": 0, "magnetic_order": "antiferromagnetic", "kind_of_order_is_decided_in_this_method": false}, "notes_on_the_results": {"notes": ["With 2% less and more volume (steps of 0.02 in ln V), and the shape and atoms relaxed, in the same magnetic order, the pressure changes by +5.12 and −4.59 GPa, which is a bulk modulus of 243 GPa. Each 1% of volume changes a by 0.33% and c by 0.33%.", "The integral of the spin density's size, which is 0.13 μB per atom, changes by −6.44% when squeezed and by +7.23% when stretched, so d ln m/d ln V is 3.42.", "The remaining notes are on the crystal's structure and ground state.", "The magnetic order is undecided, since the lowest states are too close to rank with confidence."]}, "run_times": {"this_property": ["r²SCAN relaxation in a fixed cell, 7 runs (32 atoms, 196 k-points, spin-polarised): from 72 s to 3.8 min (both of those: 2 steps) on 16 vCPUs, summing to 18 min."]}}